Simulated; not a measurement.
{"formula": "KLi2AsSe4", "space_group": "I-42m", "property": "point defect", "of": {"defect": "As on Li's site"}, "method": {"name": "HSE06 supercell at one k-point, with the atoms held where r²SCAN+rVV10 left them after a search in PBEsol, and corrected for its size", "program": "VASP 6.6.1, with our DFT code for the band gap and the permittivities, and pydefect 0.10.1 for the correction"}, "notes": ["Charges from +4 to 0 were calculated, in a supercell of 48 atoms whose images lie 10.9 Å apart. There, at one mean-value k-point, away from Γ, VASP relaxed 18 defect structures with PBEsol, and then, with r²SCAN+rVV10, the best at each charge that the defect held. A relaxation stops, often at its first step in the second functional, once it is predicted to gain under 4 meV more in the first or 8 meV in the second, and that gain is counted. One that runs out of steps may have up to 50 meV left. The size correction (after Kumagai and Oba) uses a static permittivity of 7.4 to 8.5 by axis.", "Only the nearest neighbours are listed, so longer bonds may be left out.", "The remaining notes are on the crystal's structure and ground state.", "The gap in r²SCAN+rVV10 is typically 20 to 30% too narrow, by our tests."], "caution": "Some of these results are doubtful; see the notes after them.", "values": {"host_band_gap_eV": 1.79, "stable_charges": [2, 1, 0], "further_charges_may_be_stable": true, "transition_levels": [{"charges": "+2/+1", "above_valence_band_eV": 0.86, "below_conduction_band_eV": 0.93}, {"charges": "+1/0", "above_valence_band_eV": 1.16, "below_conduction_band_eV": 0.63}]}, "structure": {"cell": {"a": 6.912, "c": 8.443}, "sites": [["K", "2a", 0, 0, 0], ["Li", "4d", 0, 0.5, 0.25], ["As", "2b", 0, 0, 0.5], ["Se", "8i", 0.1954, 0.1954, 0.343]], "relaxed_in": "r²SCAN+rVV10", "starting_structure": "a calculated one from the Alexandria database"}, "ground_state": {"method": "r²SCAN+rVV10", "program": "our DFT code", "energy_above_hull_meV_per_atom": 0, "magnetic_order": "none"}, "notes_on_the_results": {"notes": ["VASP then ran HSE06 on three of the defect's structures and on the perfect cell, with the atoms held. Those are the states that were stable in r²SCAN or might become so, and the hybrid hasn't tested any other charge. The valence-band top is the perfect cell's highest level, moved by r²SCAN's step from its k-point to the true top, and the gap of 1.8 eV is HSE06's by our DFT code.", "As the Fermi level rises through the gap, the defect's charge goes from +2 to +1, then 0. (+2/+1) lies 0.86 eV above the valence-band top and 0.93 eV below the conduction-band bottom. (+1/0) lies 1.16 eV above the valence-band top and 0.63 eV below the conduction-band bottom. No negative state was found to be stable in the gap.", "Counting from the valence-band top, the study from r²SCAN+rVV10's energies, in the same gap, has (+2/+1) at 0.79 eV; (+1/0) at 1.00 eV.", "At a charge of +2, it has 4 Se at 2.50 to 2.69 Å, where Li had 4 Se at 2.62 Å, and lies 0.6 Å off the site. At a charge of +1, with one unpaired electron and 62% of the atoms' spin on one As, it has 3 Se at 2.47 to 2.75 Å, where Li had 4 Se at 2.62 Å (of which 1 Se is now 3.03 Å away), and lies 0.5 Å off the site. At a charge of 0, it has 2 Se at 2.33 to 2.55 Å, where Li had 4 Se at 2.62 Å (of which 2 Se are now 2.88 to 3.18 Å away), and lies 0.5 Å off the site.", "No run was made at a negative charge, since the search stops where PBEsol shows no level of the defect's own for more electrons, so such a state isn't ruled out."], "on_the_method": {"known_error": "This sort of defect wasn't checked systematically, but donors' levels deeper than 0.1 eV were 0.3 eV from measured ones on average, and anion vacancies' 0.5 eV."}}, "run_times": {"this_property": ["Our DFT code, r²SCAN single point, 2 runs (8 atoms): 10 s (75 k-points) and 16 s (192 k-points) on 4 vCPUs (Intel Xeon).", "Our DFT code, r²SCAN single point with band energies, 3 runs (8 atoms): from 10 s (75 k-points, bands at 10 k-points) to 20 s (75 k-points, bands at 59 k-points) on 4 vCPUs (Intel Xeon), summing to 47 s.", "Our DFT code, HSE06 single point with band energies (8 atoms, 5×5×5 k-mesh, bands at 1 k-point): 72 s on 16 vCPUs (Intel Xeon).", "Our DFT code, r²SCAN DFPT Γ-point phonons, permittivity and Born charges with their ground state (8 atoms, 5×5×5 k-mesh, further k-points of its own for the field's response): 17 s on 16 vCPUs (AMD EPYC).", "pydefect, finite-size charge corrections, 17 runs: 1 to 3 s each on 4 vCPUs, summing to 35 s.", "Its runs, timed or not, include those on the perfect crystal, and the semilocal search for the defect's structures."]}}